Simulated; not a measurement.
{"formula": "CsRb2CdF6", "space_group": "P-1", "property": "relaxed structure and formation energy", "method": {"name": "r²SCAN", "program": "dft", "known_error": "On oxides and halides in our tests, it missed measured formation enthalpies by 0.07 eV per atom and volumes by 1% on average. Its competing phases and elements may have used any of our builds. Put on one zero, their energies agreed within 0.13 meV per atom in nine of ten, but about one magnetic run in fifty ended in another state."}, "notes": ["A learned potential took the relaxation's first steps, and DFT finished it. No distortion of lower symmetry was looked for, except any that an order of spins or orbitals brings, so the crystal may be unstable against one.", "The hull is built from a list of measured and predicted phases of these elements, in the same method. Most of those were relaxed by a learned potential and then loosely by DFT, which in a few left the potential's cell as it was.", "The states at the Fermi level are averaged over about 0.1 eV.", "A label such as F1 counts that element's sites, in the structure's order.", "The formation energy is relative to bcc Cs, bcc Rb, hcp Cd and F₂ molecules.", "Our list of phases has no other structure of this formula, so none was compared.", "Without a U, r²SCAN can turn an insulating oxide or halide with moments into a metal.", "r²SCAN can give a metal moments that are too large, or that the real one lacks, and can choose the wrong order."], "caution": "Some of these results are doubtful; see the notes after them.", "values": {"formation_energy_eV_per_atom": -2.502, "energy_above_hull_meV_per_atom": 50, "cohesive_energy_eV_per_atom": 3.35, "band_gap_eV": 0.0, "states_at_fermi_level_per_eV_per_atom": 0.67, "unenhanced_sommerfeld_coefficient_mJ_per_K2_per_mol_of_atoms": 1.57, "density_g_per_cm3": 4.12, "volume_Å3_per_atom": 21.39, "magnetic_order": "ferromagnetic", "kind_of_order_is_decided_in_this_method": false, "net_moment_μB_per_formula_unit": 1.0, "dimensions_of_bonding": 3, "is_polar": false, "nearest_neighbours_Å": {"Cd–F": 2.13, "Cs–F": 2.78, "Rb–F": 2.8}, "neighbours": {"Cs": "6 F (2 at 2.78, 2 at 2.88 and 2 at 2.90 Å) [CsF₆ octahedron, angles 79 to 101°]", "Rb": "7 F (6 at 2.80 to 3.02 and 1 at 3.54 Å) [3 more F at 3.94 to 3.98 Å]", "Cd": "6 F (2 at 2.13 and 4 at 2.15 Å) [CdF₆ octahedron]", "F1": "1 Cd at 2.15 Å, 1 Cs at 2.78 Å and 2 Rb at 2.80 and 2.82 Å", "F2": "1 Cd at 2.13 Å, 2 Rb at 2.83 and 2.99 Å and 1 Cs at 2.90 Å", "F3": "1 Cd at 2.15 Å, 3 Rb (1 at 2.83, 1 at 3.02 and 1 at 3.54 Å) and 1 Cs at 2.88 Å"}, "shortest_distances_of_other_pairs_Å": {"Rb–Cd": 3.8}, "lowest_mixture_of_other_formulas": [{"formula": "Cs2CdF4", "space_group": "I4/mmm", "share_of_atoms": 0.35, "formation_energy_eV_per_atom": -2.783, "structure_is_by_analogy": true}, {"formula": "Rb2CdF4", "space_group": "I4/mmm", "share_of_atoms": 0.35, "formation_energy_eV_per_atom": -2.763, "structure_is_by_analogy": true}, {"formula": "RbF2", "space_group": "I4/mmm", "share_of_atoms": 0.3, "formation_energy_eV_per_atom": -2.038, "structure_is_from": "Alexandria"}], "energy_above_that_mixture_meV_per_atom": 50}, "structure": {"cell": {"a": 6.414, "b": 6.719, "c": 6.812, "alpha": 62.35, "beta": 60.65, "gamma": 61.15}, "sites": [["Cs", "1a", 0, 0, 0], ["Rb", "2i", 0.2205, 0.2643, 0.2771], ["Cd", "1h", 0.5, 0.5, 0.5], ["F", "2i", 0.2242, 0.6497, 0.3327], ["F", "2i", 0.2437, 0.3481, 0.8201], ["F", "2i", 0.3425, 0.812, 0.6073]], "relaxed_in": "r²SCAN", "before_relaxation": {"source": "a calculated one from the Alexandria database", "space_group": "P-1", "cell": {"a": 6.624, "b": 6.691, "c": 6.917, "alpha": 62.41, "beta": 62.25, "gamma": 60.48}, "sites": [["Cs", "1a", 0, 0, 0], ["Rb", "2i", 0.236, 0.2482, 0.28], ["Cd", "1h", 0.5, 0.5, 0.5], ["F", "2i", 0.2028, 0.6543, 0.3573], ["F", "2i", 0.2859, 0.3083, 0.8242], ["F", "2i", 0.3446, 0.8038, 0.631]]}}, "notes_on_the_results": {"notes": ["The magnetic order is undecided, since the lowest states are too close to rank with confidence."]}, "run_times": {"relaxation_and_ground_state": ["The learned potential PET-MAD, first guess at the structure, which DFT may not use (10 atoms): 28 s on 4 vCPUs (Intel Xeon).", "r²SCAN single point, 2 runs (10 atoms): 12 s (48 k-points, spin-polarised) and 15 s (5×5×5 k-mesh, light settings) on 4 vCPUs (Intel Xeon).", "r²SCAN single point, 20 runs (spin-polarised): from 7 s (10 atoms, 5×5×5 k-mesh, light settings) to 53 s (20 atoms, 240 k-points) on 16 vCPUs, summing to 5.6 min.", "r²SCAN relaxation (10 atoms, 210 k-points, spin-polarised, 9 steps): 36 s on 16 vCPUs (AMD EPYC).", "r²SCAN single point with band energies, 2 runs (10 atoms, 480 k-points, spin-polarised): 30 s (bands at 21 k-points) and 63 s (bands at 504 k-points) on 16 vCPUs (Intel Xeon).", "Together these used 2.1 vCPU-hours."]}}